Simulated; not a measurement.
{"formula": "TiRu7O16", "space_group": "Immm", "property": "surface energy and work function", "of": {"face": "(0 1 1)", "terminations": ["O, with RuO2 at 0.41 Å, O at 0.80 Å, Ru at 1.12 Å, O at 1.43 Å, RuO2 at 1.83 Å, O at 2.23 Å, Ru at 2.54 Å and O at 2.86 Å beneath it as cut", "Ru, with O at 0.29 Å and TiO2 at 0.72 Å beneath it as cut"]}, "method": {"name": "r²SCAN on a slab", "program": "dft", "known_error": "In our r²SCAN tests on four faces of Fe and Ni, work functions were 0.25 to 1.0 eV too low, and Fe's mean surface energy matched measurement; other magnets' are untested."}, "notes": ["Those differ slightly, which adds to the error of any difference between the runs, and can by itself fail a check.", "The slab was started in the crystal's magnetic order, and no other was tried at the face.", "The surface stress is rough: in our test on one face of a metal, it went from 0.8 to 1.9 N/m with the mesh and the thickness.", "The moments are sizes, for each element's outermost atoms, however deep those lie. Each is within a sphere whose radius is about 0.4 of its atom's shortest bond, so a change in that bond at the face changes the value by that alone.", "The cut breaks 13.5 Ru–O (1.94 to 2.00 Å) and 2.2 Ti–O (1.97 Å) bonds per nm², for the two new faces together.", "The slab's two sides differ, so its energy and stress are their means, and any pair of numbers is in the order of the terminations.", "The slab is bare and stoichiometric. A learned potential (PET-OMat) chose its cut and starting positions, from which r²SCAN relaxed it, with its middle held. A reconstruction may have been missed, and no other thickness was tried.", "The remaining notes are on the crystal's structure and ground state.", "Without a U, r²SCAN can turn an insulating oxide or halide with moments into a metal.", "r²SCAN can give a metal moments that are too large, or that the real one lacks, and can choose the wrong order."], "caution": "Some of these results are doubtful; see the notes after them.", "structure": {"cell": {"a": 6.401, "b": 6.406, "c": 12.325}, "sites": [["Ti", "2a", 0, 0, 0], ["Ru", "2c", 0.5, 0.5, 0], ["Ru", "4i", 0, 0, 0.2483], ["Ru", "4j", 0.5, 0, 0.126], ["Ru", "4j", 0.5, 0, 0.3744], ["O", "4e", 0.3061, 0, 0], ["O", "4f", 0.1958, 0.5, 0], ["O", "8l", 0, 0.1962, 0.374], ["O", "8l", 0, 0.1973, 0.1222], ["O", "8m", 0.3018, 0, 0.2499]], "relaxed_in": "r²SCAN", "starting_structure": "an ordered model of a disordered alloy, made by putting other elements into a structure from the Materials Project or the Crystallography Open Database and relaxing it with the learned potential PET-OMat", "slab": {"atoms": 48, "thickness_A": 11.4, "surface_cell": {"a": 6.4, "b": 7.65, "gamma": 65.3}}}, "values": {"mean_surface_energy_J_per_m2": 1.68, "work_function_eV": [5.63, 5.33], "mean_tensile_surface_stress_averaged_over_directions_N_per_m": 0.4, "outer_atoms_move_out_from_slab_middle_A": [{"O": -0.06}, {"Ru": -0.86}], "moment_within_spheres_of_topmost_atoms_μB": [{"Ru": 0.9}, {"Ru": 0.97}], "their_moment_within_spheres_in_the_crystal_μB": [{"Ru": 0.85}, {"Ru": 0.91}]}, "ground_state": {"method": "r²SCAN", "program": "dft", "energy_above_hull_meV_per_atom": 22, "magnetic_order": "ferrimagnetic"}, "notes_on_the_results": {"notes": ["Relaxing forms new Ru–O bonds of 2.02 Å in place of severed ones.", "It moves Ru atoms by up to 1.2 Å, so the values are of a face that has rearranged, and may no longer end as it was cut.", "The remaining notes are on the crystal's structure and ground state.", "The ground state leaves out spin–orbit coupling, which is strong on Ru, and can change or remove the moments, and with them the order and any gap."]}, "run_times": {"this_property": ["The learned potential PET-OMat, first guess at the structure, which DFT may not use (24 atoms): 8 s on 4 vCPUs (AMD EPYC).", "The learned potential PET-OMat, screening and relaxations of candidate slabs, 4 runs: from 87 s (at most 96 atoms, 1 face) to 6.5 min (at most 96 atoms, 11 faces) on 16 vCPUs (AMD EPYC), summing to 14 min.", "r²SCAN relaxation in a fixed cell, 3 runs (spin-polarised, cell with vacuum): from 1.9 min (48 atoms, 36 k-points, 6 steps) to 6.9 min (48 atoms, 30 k-points, 11 steps) on 16 vCPUs (AMD EPYC), summing to 12 min.", "r²SCAN single point, 5 runs (spin-polarised): from 1.8 min (24 atoms, 891 k-points) to 6.7 min (48 atoms, 72 k-points, cell with vacuum) on 16 vCPUs (AMD EPYC), summing to 19 min.", "r²SCAN single point (48 atoms, 81 k-points, spin-polarised, cell with vacuum): 6.2 min on 16 vCPUs (AMD EPYC).", "Together these used 14 vCPU-hours.", "These runs were for 3 cuts of its faces together."]}}